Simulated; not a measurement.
{"material": "amorphous Hf₃₁Al₃₀Ti₂₁Y₁₈ oxide", "nominal_atomic_percent": {"Al": 10.87, "Hf": 11.23, "O": 63.77, "Ti": 7.61, "Y": 6.52}, "how_its_cells_were_made": "The learned potential PET-MAD-S 1.6 cooled 6 melts of about 100 atoms (starting temperature 4000 to 4500 K) at 89 to 98 K/ps, with its pressure corrected to DFT's, to 45% of their starting temperature, and then to 300 K in a few ps. VASP, in r²SCAN+rVV10 without spin, then relaxed each glass's atoms and volume at 0 K. Springs kept the hot anions from pairing. So fast a quench leaves more disorder than a real glass has, and the composition may really crystallise or unmix.", "cell": "Number 1 of 6. One cell's values scatter about the glass's.", "atoms_in_the_cell": {"Al": 11, "Hf": 11, "O": 65, "Ti": 8, "Y": 7}, "structure": {"method": "A learned potential's quench, last relaxed in r²SCAN+rVV10 by our DFT code.", "cubic_cell_side_angstrom": 10.667, "positions_angstrom": {"Al": [[1.48, 4.3, 2.43], [0.74, 2.16, 4.53], [8.9, 4.15, 5.03], [5.59, 9.09, 0.27], [6.69, 8.02, 2.87], [9.1, 6.77, 5.06], [5.43, 8.53, 5.95], [2.56, 10.29, 5.91], [2.77, 4.73, 4.9], [1.55, 3.36, 10.21], [6.98, 6.04, 0.01]], "Hf": [[6.89, 3.01, 1.91], [10.06, 1.86, 1.43], [4.65, 10.09, 8.45], [7.52, 1.1, 9.89], [9.52, 1.72, 7.15], [4.7, 2.09, 4.78], [10.47, 9.35, 5.37], [1.69, 7.28, 3.35], [8.59, 8.96, 0.79], [2.28, 7.44, 7.15], [6.28, 5.41, 4.73]], "O": [[4.34, 10.39, 10.41], [5.46, 6.39, 2.99], [9.25, 0.26, 5.61], [2.91, 5.42, 3.09], [4.06, 0.17, 4.98], [3.51, 8.24, 3.44], [7.34, 4.94, 1.38], [9.91, 2.75, 5.36], [5.76, 1.57, 3.22], [9.04, 8.14, 6.2], [3.69, 6.2, 8.03], [2.98, 6.57, 0.8], [6.51, 1.65, 5.72], [4.89, 8.21, 9.51], [0.8, 5.94, 2.06], [10.01, 5.33, 4.41], [1.61, 9.68, 4.35], [5.16, 5.82, 10.53], [5.69, 6.82, 6.03], [4.48, 4.14, 4.75], [5.48, 9.33, 1.99], [7.23, 4.6, 9.42], [3.27, 0.36, 2.41], [8.07, 5.47, 5.95], [3.73, 8.81, 6.51], [6.12, 4.14, 6.75], [6.87, 7.66, 0.99], [1.8, 3.47, 4.02], [9.55, 7.42, 1.36], [4.88, 3.75, 1.81], [7.06, 9.76, 10.12], [8.34, 2.72, 0.31], [10.46, 3.61, 2.26], [8.06, 9.36, 2.7], [9.04, 0.16, 8.4], [1.13, 0.6, 0.81], [7.42, 7.05, 9.19], [0.64, 1.49, 7.88], [7.88, 2.38, 8.23], [9.19, 0.25, 0.37], [6.1, 1.7, 0.53], [2.28, 3.41, 1.11], [1.15, 9.24, 6.82], [2.15, 7.94, 9.2], [7.5, 3.92, 3.91], [8.37, 1.72, 2.61], [9.65, 5.33, 10.44], [1.27, 8.69, 1.83], [9.95, 8.67, 9.77], [4.25, 2.31, 6.83], [6.01, 9.09, 4.38], [2.98, 0.23, 7.68], [5.79, 1.07, 8.62], [0.32, 1.03, 3.21], [0.49, 6.47, 7.37], [6.21, 9.32, 7.3], [1.84, 1.33, 5.66], [10.63, 2.62, 10.2], [2.05, 3.93, 6.66], [2.3, 6.43, 5.32], [1.47, 4.94, 9.42], [9.85, 3.86, 7.85], [7.75, 6.84, 3.81], [2.77, 2.4, 9.32], [10.5, 7.75, 4.19]], "Ti": [[2.5, 2.08, 7.47], [8.93, 3.98, 9.61], [6.15, 2.44, 7.3], [3.64, 6.89, 9.8], [4.36, 5.5, 1.79], [4.36, 9.74, 3.37], [1.54, 10.39, 2.4], [0.77, 4.78, 7.73]], "Y": [[3.92, 1.73, 0.71], [0.59, 6.98, 0.03], [8.24, 8.71, 8.16], [0.36, 10.57, 9.49], [5.99, 5.87, 8.03], [7.56, 0.37, 4.03], [9.25, 5.54, 2.3]]}}, "density": {"method": "The volume that VASP's r²SCAN+rVV10 gave after the learned potential's quench.", "known_error": "It was 4% from the measured density (root mean square) in 45 oxide glasses and dense films.", "g_per_cm3": 5.89}, "thermal_conductivity": {"method": "Calculated by the harmonic theory of Allen and Feldman, in r²SCAN+rVV10 without spin, by our plane-wave PAW DFT code. That relaxed the cell's atoms again at its volume, to 0.003 eV/Å, and found its force constants by perturbation theory, at 500 eV and Γ. They were interpolated to 4×4×4 wavevectors, with the long-ranged forces of the Born charges. A mode's diffusivity sums its couplings to the others by the heat flux, and we gave that sum's delta function a Gaussian's standard deviation of 1.2 meV, which is four spacings of the lower half of the modes. The modes have Bose–Einstein statistics, and the structure is frozen at every temperature. Anharmonicity, the long free paths of sound waves, any electrons' heat and a film's interfaces are left out.", "known_error": "It usually reads low, and it failed its check on films. For about 55 bulk oxide glasses at room temperature, it gave a median 0.8 of the measured value, and 0.65 to 1.1 for eight in ten. About a quarter of those were measured as diffusivities, which we multiplied by our own heat capacities. For 19 oxide and nitride films the median was 0.8 too, but that range was 0.5 to 1.6, and it predicted the changes between one laboratory's films no better than assuming none. In–Zn and In–Ga–Zn oxides read 0.45 to 0.75, and no oxide of Hf or Zr could be checked. Other temperatures are nearly unchecked, and the cold values can be much lower still, as Si₃N₄'s was at 100 K.", "at_300_k_w_per_m_k": 0.899, "along_x_y_and_z_at_300_k_w_per_m_k": [0.9, 0.908, 0.89], "by_temperature_w_per_m_k": {"100 K": 0.389, "150 K": 0.572, "200 K": 0.714, "250 K": 0.821, "300 K": 0.899, "400 K": 1.0, "500 K": 1.06, "600 K": 1.09}}, "dielectric_response": {"method": "Perturbation theory in r²SCAN+rVV10 by our DFT code, on a shifted 2×2×2 mesh, with the ions' part from the harmonic modes at Γ. One soft mode can dominate that part in a cell.", "known_error": "These weren't themselves checked against measurements. In 356 oxide cells both constants were a median 2% above those of a method in VASP, whose static constant erred by about 25% against measured oxides. That one was 1.6 to 1.8 times too high for five of nine films with much La or Zr, and only 0.4 to 0.6 of the four highest measured constants, those of Nb₂O₅, SrTa₂O₆, LaLuO₃ and a bismuth borate.", "electronic_dielectric_constant": 4.07, "static_dielectric_constant": 18.2, "mean_born_charges_e": {"Al": 2.98, "Hf": 4.88, "O": -2.31, "Ti": 4.49, "Y": 3.98}}, "run_times": ["r²SCAN+rVV10 relaxation, perturbation theory with a field and Allen–Feldman sums in our DFT code (102 atoms): 606 s on 16 vCPUs (AMD EPYC)."]}